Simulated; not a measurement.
{"subject": "Diffusion of one In adatom on Ru(0001)", "series": ["Adatoms on Ru(0001), in which the adatom changes", "In adatoms on metals' close-packed faces, in which the substrate's metal changes"], "substrate": "The cell has Ru₆₄ and one adatom, in 10.79 × 10.79 Å at 60°, and is 21.9 Å high. It was cut from the hcp crystal (a = 2.697 Å in r²SCAN+rVV10, and r²SCAN+rVV10's c/a of 1.577), with close-packed rows along x, and its lowest 32 atoms are held. The clean slab was relaxed in each semilocal method, also from one random shake, which found nothing lower by over 0.02 eV. No other reconstruction was tried, whatever the real face does.", "method": {"r²SCAN+rVV10": "Plane-wave PAW in the DFT code, with a cutoff of 450 eV (the middle of a smooth one), 3 × 3 k-points centred on Γ, Gaussian smearing of 0.15 eV extrapolated to zero, and a dipole correction. Sites and saddles were run without spin, unless a test of each found a lower magnetic state. Each site and saddle is converged to 0.03 eV/Å on DFT's own forces, and each saddle's DFT curvature along its path is negative or nearly zero, unless a doubt says otherwise. Forces had an SCF tolerance of 1e-6 eV an atom, which is looser than the default. Each energy had the default, and the program's search for lower electronic states.", "PBEsol": "Converged in the same way at its own lattice constant (-0.2%), with a cutoff of 420 eV. Its points began at r²SCAN+rVV10's, and it had no search of its own for other sites or paths.", "RPBE": "Converged in the same way at its own lattice constant (+1.4%), with a cutoff of 420 eV. Its points began at r²SCAN+rVV10's, and it had no search of its own for other sites or paths.", "search": "The learned potential PET-MAD-S v1.6.0, corrected to this case's 12 r²SCAN+rVV10 points, proposed the structures. From 6 unlike places it found 2 sites and traced 2 paths between sites, and 4 exchanges with one surface atom, of which DFT followed the lowest if it came within about 0.6 eV of the hops. Every energy here is DFT's, but which sites a saddle joins, and the stability of each point in other directions, rest on that corrected potential. An exchange that DFT didn't follow can still end far below the adatom's lowest site.", "left_out": "The energies have no zero-point or thermal part, and no spin–orbit coupling. The cell is neutral, and the surface has no defects but those named."}, "known_errors": ["Against 87 measured barriers on flat faces, mostly of metals, r²SCAN+rVV10's median error is 26% (0.08 eV), more often too high than too low, which misses our mark of 20%. Between cases that share an adatom or a substrate and differ by over 0.1 eV, it has the right order in 169 of 186 pairs, with a mean error of 47% of the mean difference. The measurements have errors too, and those of different laboratories sometimes differ severalfold. On the 67 that all three have, the median errors are 25% in r²SCAN+rVV10, 26% in PBEsol and 19% in RPBE.", "Against 26 measured adsorption energies of metal atoms, nearly all on metals, r²SCAN+rVV10's median error is 26% (0.53 eV; always guessing the measured median gives 15%), and it binds too strongly in 21. That misses our mark of 10%.", "A harder search from other starts, begun on another potential, was made for 24 random cases of this sort. It changed none of 31 barriers by over 0.03 eV, and 2 more had a value in only one of the searches. Rearranged structures are only met by chance, and it met one over 0.1 eV below the usual search's lowest in 1 of those cases. In one its lowest site was 1.6 eV (20%) higher.", "In 15 random cases on flat metals, two more layers with a finer k-mesh and more vacuum changed barriers by a mean of 0.01 eV (2% of their mean size) and at most 0.03 eV, and adsorption energies by a mean of 0.04 eV (1% or less of their mean size) and at most 0.14 eV. In 1 case the larger cell gave no barrier. In one more the two cells' lowest sites were unlike structures, 2.8 eV apart.", "In 11 random cases on flat metals, a wider cell changed barriers by a mean of 0.01 eV (3% of their mean size) and at most 0.07 eV, and adsorption energies by a mean of 0.04 eV (1% of their mean size) and at most 0.11 eV. In one more the two cells' lowest sites were unlike structures, 1.1 eV apart."], "meanings": "An adsorption energy is from the clean slab and the free atom, and is negative where the atom binds. A barrier for hopping is the highest saddle on the lowest route that was found from the adatom's lowest site to a copy of it, less that site's energy. A structure counts as rearranged, and not as a site, if an atom of the slab has left its place, or if the adatom lies over 2 Å below where it would touch the slab from above (by covalent radii).", "doubts": ["Some of these results are doubtful; see the notes after them."], "energies_eV": {"barrier for hopping, in the easiest direction": {"r²SCAN+rVV10": 0.084, "PBEsol": 0.078, "RPBE": 0.05}, "adsorption energy": {"r²SCAN+rVV10": -3.522, "PBEsol": -3.517, "RPBE": -2.701}}, "agreement_between_methods": ["The barrier for hopping spans 0.034 eV among these 3 methods, or 48% of their mean size.", "The adsorption energy spans 0.821 eV among these 3 methods, or 25% of their mean size.", "They agree on the sign of each energy that more than one of them gives."], "rates_per_second": {"about": "At 25, 100, 250 and 400 °C, for crossing one copy of that saddle from the site that its barrier counts from, by transition-state theory with no tunnelling or recrossing. Every method takes r²SCAN+rVV10's prefactors, which treat the adatom alone, on a held slab, as a quantum harmonic oscillator. The prefactors haven't been checked against measurements, and an error of 0.1 eV in a barrier changes a rate 49-fold at 25 °C and 5.6-fold at 400 °C.", "hopping, in the easiest direction": {"prefactor": "1.3e12, 1.3e12, 1.3e12, 1.3e12 (from vibrations of 1.6, 1.6 and 3.7 THz at the site, and 2.1 and 3.6 THz across the saddle)", "note": "The barrier is under 3 kT from 25 °C in RPBE, and from 100 °C in r²SCAN+rVV10 and PBEsol. The motion is then no longer by separate hops, and the rate is only a scale.", "r²SCAN+rVV10": "5.0e10, 9.6e10, 2.0e11, 3.1e11", "PBEsol": "6.3e10, 1.2e11, 2.3e11, 3.4e11", "RPBE": "1.9e11, 2.8e11, 4.3e11, 5.5e11", "fastest_over_slowest": "3.8, 2.9, 2.1, 1.8"}}, "routes_in_r²SCAN+rVV10": {"barrier for hopping, in the easiest direction": "Routes of this height span the whole plane. On the corrected potential one of them has 2 moves, of 1.6 and 1.6 Å, and advances by (-2.7, 0.0) Å."}, "sites_and_saddles_in_r²SCAN+rVV10": {"lowest site": {"place": "an hcp hollow (above an atom of the second layer)", "nearest_neighbours_A": "1 Ru at 2.73, 2 Ru at 2.74", "height_over_the_clean_slab's_outermost_atom_A": 2.2, "most_displaced_atom_of_the_slab": "Ru, by 0.08 Å", "adatom's_Bader_charge_e": 0.37, "adatom's_Hirshfeld_moment_muB": 0.0, "change_in_the_work_function_eV": -0.4, "atoms_around_the_adatom_A": "In 0.00 0.00 0.00; Ru 1.41 -0.82 -2.19; Ru 0.00 1.64 -2.19; Ru -1.42 -0.82 -2.19; Ru 2.70 1.56 -2.20; Ru 0.00 -3.12 -2.20; Ru -2.70 1.56 -2.20"}, "saddle of the hop": {"energy_over_the_lowest_site_eV": 0.084, "place": "a bridge", "nearest_neighbours_A": "2 Ru at 2.68, 1 Ru at 3.17", "height_over_the_clean_slab's_outermost_atom_A": 2.28, "most_displaced_atom_of_the_slab": "Ru, by 0.08 Å", "adatom's_Bader_charge_e": 0.38, "adatom's_Hirshfeld_moment_muB": 0.0, "change_in_the_work_function_eV": -0.41, "adatom's_rough_share_of_the_motion_along_the_path": 0.99, "atoms_around_the_adatom_A": "In 0.00 0.00 0.00; Ru 0.80 1.18 -2.27; Ru -0.63 -1.28 -2.27; Ru -1.93 1.12 -2.26; Ru 2.12 -1.23 -2.26; Ru -0.58 3.45 -2.28; Ru -3.28 -1.22 -2.28"}, "other site 1": {"energy_over_the_lowest_site_eV": 0.043, "place": "an fcc hollow (above no atom of the second layer)", "nearest_neighbours_A": "3 Ru at 2.75", "height_over_the_clean_slab's_outermost_atom_A": 2.25, "most_displaced_atom_of_the_slab": "Ru, by 0.06 Å", "adatom's_Bader_charge_e": 0.38, "adatom's_Hirshfeld_moment_muB": 0.0, "change_in_the_work_function_eV": -0.41, "atoms_around_the_adatom_A": "In 0.00 0.00 0.00; Ru 0.00 -1.61 -2.23; Ru -1.39 0.81 -2.23; Ru 1.39 0.81 -2.23; Ru -2.69 -1.56 -2.25; Ru 2.69 -1.55 -2.25; Ru 0.00 3.11 -2.25"}}, "clean_surface": {"work_function_eV": {"r²SCAN+rVV10": 5.15, "PBEsol": 5.18, "RPBE": 4.85}, "top_layer's_d_band_centre_from_the_Fermi_level_eV": {"r²SCAN+rVV10": {"Ru": -1.57}}}, "free_atom": {"moment_muB": {"r²SCAN+rVV10": 1.0, "PBEsol": 1.0, "RPBE": 1.0}}, "notes_on_the_results": {"doubts": ["For the saddle of the hop and other site 1, the program warned in r²SCAN+rVV10 that it couldn't rule out a lower magnetic state."]}, "run_times": ["r²SCAN+rVV10 relaxation of a bulk metal in the DFT code (2 atoms): 12 s on 8 vCPUs (AMD EPYC).", "r²SCAN+rVV10 relaxation of a clean slab (64 atoms): 898 s on 16 vCPUs (AMD EPYC).", "search for sites and paths on the learned potential PET-MAD-S v1.6.0 (65 atoms): 238 s on 8 vCPUs (AMD EPYC).", "r²SCAN+rVV10 single points that steer the search in the DFT code, 2 runs (65 atoms): 50 to 114 s each on 16 vCPUs (AMD EPYC, Intel Xeon).", "search for sites and paths on the learned potential PET-MAD-S v1.6.0, corrected to the DFT points so far, 3 runs (65 atoms): 110 to 383 s each on 8 vCPUs (AMD EPYC).", "r²SCAN+rVV10 points that settle a minimum, and its search for lower states, in the DFT code, 2 runs (65 atoms): 1,592 to 1,993 s each on 16 vCPUs (Intel Xeon, Intel Xeon 6975P-C).", "r²SCAN+rVV10 points that settle a saddle, and its search for lower states, in the DFT code (65 atoms): 1,713 s on 16 vCPUs (Intel Xeon).", "r²SCAN+rVV10 single point of a clean slab, with the search for lower states, in the DFT code (64 atoms): 752 s on 16 vCPUs (AMD EPYC).", "r²SCAN+rVV10 states of a free atom in the DFT code (1 atoms): 169 s on 8 vCPUs (AMD EPYC).", "r²SCAN+rVV10 single points for the adatom's vibrations in the DFT code, 2 runs (65 atoms): 182 to 203 s each on 16 vCPUs (AMD EPYC, Intel Xeon).", "PBEsol relaxation of a bulk metal in the DFT code (2 atoms): 8 s on 8 vCPUs (AMD EPYC).", "PBEsol relaxation of a clean slab, 2 runs (64 atoms): 13 to 207 s each on 16 vCPUs (AMD EPYC).", "PBEsol single point of a clean slab, with the search for lower states, in the DFT code (64 atoms): 151 s on 16 vCPUs (AMD EPYC).", "PBEsol states of a free atom in the DFT code (1 atoms): 49 s on 8 vCPUs (AMD EPYC).", "PBEsol points that settle a minimum, and its search for lower states, in the DFT code, 2 runs (65 atoms): 460 to 561 s each on 16 vCPUs (Intel Xeon).", "PBEsol points that settle a saddle, and its search for lower states, in the DFT code (65 atoms): 474 s on 16 vCPUs (Intel Xeon).", "RPBE relaxation of a bulk metal in the DFT code (2 atoms): 8 s on 8 vCPUs (AMD EPYC).", "RPBE relaxation of a clean slab, 2 runs (64 atoms): 14 to 187 s each on 16 vCPUs (AMD EPYC).", "RPBE single point of a clean slab, with the search for lower states, in the DFT code (64 atoms): 196 s on 16 vCPUs (AMD EPYC).", "RPBE states of a free atom in the DFT code (1 atoms): 86 s on 8 vCPUs (AMD EPYC).", "RPBE points that settle a minimum, and its search for lower states, in the DFT code, 2 runs (65 atoms): 276 to 469 s each on 16 vCPUs (AMD EPYC, Intel Xeon).", "RPBE points that settle a saddle, and its search for lower states, in the DFT code (65 atoms): 314 s on 16 vCPUs (AMD EPYC)."]}